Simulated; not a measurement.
{"step": "AlCpCl2* → AlCl2* + (Cp)*", "abbreviations": {"Cp": "cyclopentadienyl, C5H5"}, "face": "Al₃Ti(110)", "about": "Part of a network of reactions for the thermal atomic layer deposition of Al3Ti on itself. The slab was cut from the crystal at rev-vdW-DF2's lattice (a = 3.833, c = 8.610 Å), and is 8.1 Å thick, with its lowest 57% of atoms held and Al outermost. In rev-vdW-DF2 it had the lowest surface energy of 23 endings of 9 low-index faces that aren't polar, each in its smallest cell, at chemical potentials midway between those of the film's equilibria with its two neighbouring solids. In rev-vdW-DF2's tests of this slab with Cl, CO and an adatom, a finer k-mesh than the energies' moved an energy of adsorption by up to 0.03 eV (1.9%), a wider cell (where the site was the same) by 0.007 eV (0.5%), and more held layers by 0.07 eV (4.5%), where the percentages are of those energies' mean size.", "method": "Plane-wave PAW DFT in our DFT code. rev-vdW-DF2 made the structures and vibrations, from starts that learned potentials proposed, and r²SCAN+rVV10, optB88-vdW and RPBE are single points on those structures. optB88-vdW is close kin to rev-vdW-DF2, so their agreement shows little, and RPBE has no dispersion, so it binds large fragments too weakly. A star marks what is adsorbed. Each fragment is alone in its cell on a clean face, where a film that grows is crowded and rough. Energies are electronic, with no zero-point energy unless they say so. The slab is Al66Ti18, with its lowest 48 atoms held, in a cell of 1.40 nm² by 25 Å, with a dipole correction. Its k-mesh is 2×2 shifted for structures and 3×3 shifted for energies, which are extrapolated from a Gaussian smearing of 0.2 eV. Each energy had a search for lower electronic states. rev-vdW-DF2's also tested for a magnet, and the other methods have spin only where it found one. Wavenumbers are with the slab held still, so by the reduced mass the stretch of a bond to one of its atoms is too low, by up to about half where that atom is much the lighter. Reactants and products are each at their lowest found, and apart, from runs that aren't among those timed here. Free molecules and solids were relaxed in rev-vdW-DF2 too, in cells and meshes of their own, and each method has one cutoff for them and the slab. Atoms count as bonded within 1.22 times the sum of their covalent radii plus 0.1 Å, and hollows of different stacking aren't told apart.", "search": "The learned potential PET-MAD began 32 scans, and refined the lowest, which it also tried at 24 other places. Another learned potential climbed from 32 copies of the lowest tops. DFT tried 3 of the lowest paths, and a lower one may exist. Moves between sites and conformers are taken to be faster than the step. One calculator jumped between all these structures, which is the likely cause of any warning on its trajectory's energy.", "known_errors": ["Against 15 barriers of small molecules on Ru, Rh, Ir and NiAl, derived from measurements (three are those of functionals that match molecular beams, one of them RPBE), the mean absolute error was 0.41 eV (46% of the mean size) in rev-vdW-DF2, 0.50 (55%) in r²SCAN+rVV10, 0.35 (39%) in optB88-vdW and 0.16 (18%) in RPBE. On average rev-vdW-DF2 put the 7 from the gas 0.56 eV (77%) too low, the 5 splittings on the surface 0.29 eV (31%) too low and the 3 recombinations 0.28 eV (22%) too high. In rev-vdW-DF2, 29 differences between them of over 0.2 eV (0.87 on average) were 58% off, and 86% had the right sign. So rev-vdW-DF2 missed our pass mark (0.2 eV and 25%, with differences under 50% off and 85% right in sign). RPBE met it. Trends between faces are barely tested. No measured case had a halogen, a precursor or a large ligand, or was on Mo or a silicide.", "In all 26 whole reactions that were checked against tabulated enthalpies (of metal halides, carbonyls and RuO₄), all four methods put the way from the gaseous precursor to the film too far uphill, by a mean 1.6 to 1.9 eV a molecule (47% to 57% of the mean size). Their spread doesn't show this error, and how it's shared among the steps is unknown.", "A random 162 steps were searched again on PET-MAD alone, about three times as hard and from another seed. In rev-vdW-DF2 its top was over 0.1 eV lower (about 14% of a typical barrier) in 24, and that much higher in 11. Only 10 of the lower ones were converged saddles that lead to the products, and those were at most 0.5 eV lower.", "As a test of the program alone, VASP made r²SCAN+rVV10 single points on the same structures for 1099 steps of smaller fragments without spin. Its barriers differed from our DFT code's by a mean 0.004 eV (0.6% of their mean size), and by at most 0.03."], "outcome": "The top is a saddle that was converged on DFT's forces, with a negative curvature along its mode. DFT relaxations from its two sides gave the structures before and after it. Those could stop at 0.05 eV/Å, so either may be a shelf and no true minimum.", "top_above_the_reactants_eV": {"rev-vdW-DF2": 0.54, "r²SCAN+rVV10": 0.59, "optB88-vdW": 0.53, "RPBE": 0.53, "range": "0.06 eV, 11% of their mean size (0.06 eV without RPBE)"}, "top_above_the_free_molecule_eV": {"rev-vdW-DF2": -1.64, "r²SCAN+rVV10": -1.54, "optB88-vdW": -1.65, "RPBE": -0.36, "range": "1.29 eV, 99% of their mean size (0.11 eV without RPBE)", "signs": "agree"}, "reaction_energy_eV": {"rev-vdW-DF2": 0.27, "r²SCAN+rVV10": 0.3, "optB88-vdW": 0.25, "RPBE": 0.07, "range": "0.23 eV, 103% of their mean size (0.05 eV without RPBE)", "signs": "agree"}, "rates": {"about": "By transition-state theory, at kT/h over the highest in free energy of the top and the two sides, with no tunnelling, diffusion or count of equivalent paths. Where two fragments meet, a constant is per site, and is to be multiplied by both coverages. The adsorbate's atoms vibrate harmonically on a rigid slab, with imaginary modes and those under 50 cm⁻¹ raised to that, which understates the entropy of what is loosely bound.", "°C": [200, 300, 400], "forward": {"rev-vdW-DF2_zero_point_change_to_the_top_eV": -0.03, "rev-vdW-DF2_prefactor_over_the_top_at_300_°C_per_s": "7.8e+12", "log10_rate_constant_per_s": {"rev-vdW-DF2": [7.4, 8.4, 9.1], "r²SCAN+rVV10": [6.9, 8.0, 8.7], "optB88-vdW": [7.6, 8.6, 9.2], "RPBE": [7.5, 8.5, 9.2], "range": [0.7, 0.6, 0.5], "range_without_RPBE": [0.7, 0.6, 0.5]}}, "backward": {"rev-vdW-DF2_zero_point_change_to_the_top_eV": -0.01, "rev-vdW-DF2_prefactor_over_the_top_at_300_°C_per_s": "5.9e+11", "log10_rate_constant_per_s": {"rev-vdW-DF2": [9.0, 9.5, 9.8], "r²SCAN+rVV10": [8.8, 9.3, 9.7], "optB88-vdW": [9.0, 9.5, 9.8], "RPBE": [6.9, 7.8, 8.4], "range": [2.1, 1.7, 1.4], "range_without_RPBE": [0.2, 0.2, 0.1]}}, "from_the_gas": {"about": "Of an ideal gas that is trapped at every collision, and then either leaves or takes this step, on 15 sites a nm².", "collisions_per_site_and_s_at_10_Pa": [6300.0, 5700.0, 5300.0], "log10_chance_per_collision": {"rev-vdW-DF2": [0.0, 0.0, 0.0], "r²SCAN+rVV10": [0.0, 0.0, 0.0], "optB88-vdW": [0.0, 0.0, 0.0], "RPBE": [-1.3, -1.8, -2.1], "range": [1.3, 1.8, 2.1], "range_without_RPBE": [0.0, 0.0, 0.0]}}}, "in_rev-vdW-DF2": {"apart": {"AlCpCl2*": "Al to 4 Al and 1 Ti; Cl to 1 Al (×2)", "AlCl2*": "Al to 4 Al and 1 Ti; Cl to 1 Al", "(Cp)*": "C to 1 Al (×2)"}, "along_the_path": {"before": {"eV_against_the_top_on_the_structures_mesh": 0.0, "parting_Al1–C2_Å": 2.26, "bonded": "Al to 3 Al and 1 Ti; C to 1 Al; Cl to 1 Al (×2)"}, "top": {"eV_against_the_top_on_the_structures_mesh": 0.0, "parting_Al1–C2_Å": 2.36, "bonded": "Al to 4 Al and 1 Ti; C to 1 Al; Cl to 1 Al"}, "after": {"eV_against_the_top_on_the_structures_mesh": -0.27, "parting_Al1–C2_Å": 3.36, "bonded": "Al to 4 Al and 1 Ti; C to 1 Al (×2); Cl to 1 Al"}}, "at_the_top": {"bonds_to_the_slab_Å": {"Al1–Ti(s)": [2.68], "Al1–Al(s)": [2.76, 2.87, 2.98, 3.13], "C6–Al(s)": [2.36], "Cl13–Al(s)": [2.46]}, "own_bonds_Å": {"Al1–C2": 2.36, "C2–C4": 1.43, "C4–C6": 1.42, "C6–C8": 1.44, "C2–C10": 1.46, "C8–C10": 1.39, "Al1–Cl12": 2.25, "Al1–Cl13": 2.35}, "bader_charge_e": -1.28, "bader_charges_e": {"Al1": 1.15, "C2": -0.38, "C4": -0.07, "C6": -0.32, "C8": -0.05, "C10": -0.14, "Cl12": -0.83, "Cl13": -0.87}, "work_function_eV": {"clean": 4.3, "with_it": 4.44}, "d_band_centre_of_the_bonded_atoms_when_clean_eV": 1.23, "largest_move_of_a_slab_atom_Å": 0.13, "wavenumbers_cm-1": "16 32 66 68 77 101 118 122 154 162 180 201 207 324 380 564 582 718 729 755 814 820 862 870 972 988 1030 1050 1100 1216 1317 1348 1393 1438 3031 3090 3119 3126 3137", "structure_Å": "Al1 0.00 0.00 1.39; C2 1.51 -1.25 2.70; H3 0.90 -0.61 3.35; C4 2.92 -1.02 2.60; H5 3.41 -0.06 2.68; C6 3.56 -2.28 2.46; H7 4.63 -2.45 2.58; C8 2.55 -3.30 2.53; H9 2.73 -4.37 2.45; C10 1.31 -2.69 2.66; H11 0.35 -3.19 2.79; Cl12 -1.72 -0.80 2.60; Cl13 0.75 1.95 2.49; Ti(s) -0.28 0.10 -1.27; Al(s) -1.69 -2.04 0.03; Al(s) 1.11 2.30 0.08; Al(s) 1.07 -2.12 -0.02; Al(s) -1.67 2.21 -0.07; Al(s) 3.78 -2.03 0.13"}}, "notes": ["No barrier was sought between the gas and its adsorbed state."], "doubts": ["Some of these results are doubtful; see the notes after them."], "notes_on_the_results": {"doubts": ["On a rigid slab the saddle has no imaginary mode, so its lowest one is left out of the rates."]}, "run_times": ["a search for a fragment's poses with the learned potential PET-MAD (97 atoms): 812 s on 16 vCPUs (Intel Xeon).", "a search for a step's saddles with the learned potential PET-MAD (97 atoms): 1,693 s on 16 vCPUs (Intel Xeon).", "rev-vdW-DF2 search for a saddle and its ends in our DFT code, with the learned potential PET-MAD choosing the steps, 2 runs (97 atoms): 627 to 706 s each on 16 vCPUs (AMD EPYC, Intel Xeon).", "rev-vdW-DF2 relaxation of a slab in our DFT code (84 atoms): 22 s on 16 vCPUs (AMD EPYC).", "rev-vdW-DF2 single point on a slab in our DFT code, with a search for lower electronic states, 3 runs (84 to 97 atoms): 16 to 245 s each on 16 vCPUs (AMD EPYC).", "r²SCAN+rVV10 single point on a slab in our DFT code, with a search for lower electronic states, 2 runs (84 to 97 atoms): 87 to 98 s each on 16 vCPUs (AMD EPYC).", "optB88-vdW single point on a slab in our DFT code, with a search for lower electronic states, 2 runs (84 to 97 atoms): 23 to 76 s each on 16 vCPUs (AMD EPYC).", "RPBE single point on a slab in our DFT code, with a search for lower electronic states, 2 runs (84 to 97 atoms): 21 to 36 s each on 16 vCPUs (AMD EPYC).", "searches for saddles and their ends with a learned potential, and not DFT (97 atoms): 10 s on one shared H100.", "rev-vdW-DF2 force constants of an adsorbate by finite differences in our DFT code, 3 runs (97 atoms): 298 to 1,306 s each on 16 vCPUs (AMD EPYC, Intel Xeon)."]}